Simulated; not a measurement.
{"formula": "Cu3SnO4", "space_group": "Cm", "property": "surface energy and work function", "of": {"face": "(0 0 1)", "terminations": ["half a plane of Cu, with 2 O at 1.30 Å beneath it as cut", "half a plane of Cu, with O at 0.81 Å beneath it as cut"]}, "method": {"name": "r²SCAN on a slab", "program": "dft", "known_error": "In our r²SCAN tests on four faces of Fe and Ni, work functions were 0.25 to 1.0 eV too low, and Fe's mean surface energy matched measurement; other magnets' are untested."}, "notes": ["The slab was started in the crystal's magnetic order, and no other was tried at the face.", "The surface stress is rough: in our test on one face of a metal, it went from 0.8 to 1.9 N/m with the mesh and the thickness.", "The cut leaves half of one plane on each side, and a face that ends in a whole plane can have very different values.", "The cut breaks 18.6 Cu–O (1.96 to 2.27 Å), 4.7 Cu–Cu (2.65 Å) and 4.7 Cu–Sn (2.96 Å) bonds per nm², for the two new faces together.", "The slab's two sides differ, so its energy and stress are their means, and any pair of numbers is in the order of the terminations.", "The slab is bare and stoichiometric. A learned potential (PET-OMat) chose its cut and starting positions, from which r²SCAN relaxed it, with its middle held. A reconstruction may have been missed, and no other thickness was tried.", "The values leave out spin–orbit coupling.", "The remaining notes are on the crystal's structure and ground state.", "r²SCAN binds monovalent Cu in oxides too weakly against divalent Cu and the metal, by about 0.1 eV for each Cu atom in our test against measurement. So it makes Cu₂O unstable against CuO and Cu, though the real one is stable.", "Without a U, r²SCAN can turn an insulating oxide or halide with moments into a metal.", "r²SCAN can give a metal moments that are too large, or that the real one lacks, and can choose the wrong order."], "caution": "Some of these results are doubtful; see the notes after them.", "structure": {"cell": {"a": 6.558, "b": 6.543, "c": 5.63, "beta": 123.13}, "sites": [["Cu", "2a", 0, 0, 0], ["Cu", "4b", 0.0386, 0.2155, 0.6288], ["Sn", "2a", 0.5965, 0, 0.1827], ["O", "2a", 0.5002, 0, 0.4565], ["O", "2a", 0.9584, 0, 0.3448], ["O", "4b", 0.4524, 0.2247, 0.9046]], "relaxed_in": "r²SCAN", "starting_structure": "a guess, made by putting other elements into a known structure and scaling its cell", "slab": {"atoms": 48, "thickness_A": 14.1, "surface_cell": {"a": 6.54, "b": 6.56, "gamma": 90.0}}}, "values": {"mean_surface_energy_J_per_m2": 0.59, "work_function_eV": [5.32, 5.67], "mean_tensile_surface_stress_averaged_over_directions_N_per_m": -0.1, "outer_atoms_move_out_from_slab_middle_A": [{"Cu": -0.98}, {"Cu": -0.54}]}, "ground_state": {"method": "r²SCAN", "program": "dft", "energy_above_hull_meV_per_atom": 270, "magnetic_order": "ferromagnetic", "kind_of_order_is_decided_in_this_method": false}, "notes_on_the_results": {"notes": ["Relaxing forms new Cu–O bonds of 1.89 Å in place of severed ones.", "It moves O atoms by up to 1.4 Å, so the values are of a face that has rearranged, and may no longer end as it was cut.", "The remaining notes are on the crystal's structure and ground state.", "The crystal's relaxation began in space group I-42m with 8 atoms in the primitive cell, and didn't keep that symmetry.", "The magnetic order is undecided, since the lowest states are too close to rank with confidence."]}, "run_times": {"this_property": ["The learned potential PET-OMat, first guess at the structure, which DFT may not use (16 atoms): 13 s on 4 vCPUs (AMD EPYC).", "The learned potential PET-OMat, screening and relaxations of candidate slabs, 3 runs (at most 96 atoms): from 2.8 min (1 face) to 5.3 min (12 faces) on 16 vCPUs (Intel Xeon), summing to 11 min.", "r²SCAN relaxation in a fixed cell, 3 runs (spin-polarised, cell with vacuum): from 1.7 min (32 atoms, 42 k-points, 6 steps) to 11 min (96 atoms, 16 k-points, 7 steps) on 16 vCPUs (AMD EPYC), summing to 16 min.", "r²SCAN single point, 6 runs (spin-polarised): from 86 s (16 atoms, 1,134 k-points) to 9.8 min (96 atoms, 30 k-points, cell with vacuum) on 16 vCPUs (AMD EPYC), summing to 24 min.", "Together these used 14 vCPU-hours.", "These runs were for 3 cuts of its faces together."]}}